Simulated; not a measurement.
{"formula": "Ti4InSn", "space_group": "C2/m", "property": "plasma frequency and Fermi velocity", "method": {"name": "r²SCAN", "program": "The DFT code and BoltzTraP2 26.3.1", "known_error": "In our tests on 28 metals, its plasma frequencies missed the measured ones by 13% in the median and were mostly too high, most of all in the magnets Fe and FeSn, at 1.7 and 2.6 times the measured."}, "notes": ["BoltzTraP2 interpolated the bands from 557 irreducible k-points. The sums over the Fermi surface are at 300 K, without spin–orbit coupling. The plasma frequency is Drude's, unscreened. All electrons are taken to have one mean free path λ, which isn't calculated. Correlations that make electrons heavier are left out."], "values": {"plasma_frequency_eV": 3.31, "rms_fermi_velocity_1e5_m_per_s": 3.43, "resistivity_times_mean_free_path_1e-16_ohm_m2": 16.7, "lowest_plasma_frequency_eV": 1.77, "highest_plasma_frequency_eV": 4.81, "resistivity_times_mean_free_path_along_best_axis_1e-16_ohm_m2": 8.82, "resistivity_times_mean_free_path_along_worst_axis_1e-16_ohm_m2": 51.7}, "structure": {"cell": {"a": 10.105, "b": 3.151, "c": 7.407, "beta": 111.51}, "sites": [["Ti", "4i", 0.3279, 0, 0.6634], ["Ti", "4i", 0.3286, 0, 0.1649], ["In", "2a", 0, 0, 0], ["Sn", "2c", 0, 0, 0.5]], "relaxed_in": "r²SCAN", "starting_structure": "a calculated one from the Alexandria database"}, "ground_state": {"method": "r²SCAN", "program": "dft", "energy_above_hull_meV_per_atom": 41, "magnetic_order": "none"}, "notes_on_the_results": {"notes": ["The plasma frequency is 4.81 eV along b, 2.56 at 2° from c and 1.77 at 2° from the normal to the bc plane, with a root mean square of 3.31. On their own k-mesh, these sums have 0.65 states per eV and atom at the Fermi level.", "The resistivity times λ is 8.82 × 10⁻¹⁶ Ω m² along b, 21.3 along c and 51.7 normal to the bc plane, with a harmonic mean of 16.7."]}, "run_times": {"this_property": ["r²SCAN single point with band energies, 3 runs (6 atoms, 432 k-points): from 6 s (bands at 221 k-points) to 11 s (bands at 320 k-points) on 16 vCPUs (AMD EPYC), summing to 27 s.", "BoltzTraP2, band interpolation and Boltzmann transport, 2 runs (6 atoms): 5 s (6 bands, 221 irreducible k-points) and 6 s (5 bands, 557 irreducible k-points) on 4 vCPUs (AMD EPYC).", "Together these used 7.9 vCPU-minutes."]}}